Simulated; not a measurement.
{"formula": "Y3GaO6", "space_group": "Cmc2_1", "property": "refractive index and optical absorption", "method": {"name": "r²SCAN by independent particles, moved to HSE06's gap, without excitons, local fields, phonons or spin–orbit coupling", "program": "dft", "known_error": "In our tests on 54 crystals with direct gaps over 1.2 eV, it missed the refractive index measured below the gap by 3% on average, while Abbe numbers were about a quarter too high, and absorption near the edge was often only half the measured."}, "notes": ["The remaining notes are on the crystal's structure and ground state.", "The gap in r²SCAN is typically 20 to 30% too narrow, by our tests."], "values": {"refractive_index_at_long_wavelengths": 1.91, "electronic_permittivity": 3.63, "refractive_index_at_589_nm": 1.93, "refractive_index_at_589_nm_by_polarisation": {"along a": 1.92, "along b": 1.92, "along c": 1.95}, "birefringence_at_long_wavelengths": 0.032, "birefringence_at_589_nm": 0.034, "abbe_number": 46, "onset_of_direct_absorption_at_1_per_μm_eV": 5.7, "onset_above_band_gap_eV": 0.25, "onset_of_direct_absorption_at_10_per_μm_eV": 6.3, "direct_absorption_at_589_nm_per_μm": 0, "efficiency_of_an_ideal_solar_cell_0.5_μm_thick_by_direct_absorption_percent": 0.0}, "structure": {"cell": {"a": 8.845, "b": 11.095, "c": 5.403}, "sites": [["Y", "4a", 0, 0.1023, 0], ["Y", "8b", 0.1933, 0.3946, 0.0467], ["Ga", "4a", 0, 0.3068, 0.5786], ["O", "4a", 0, 0.2849, 0.2421], ["O", "4a", 0, 0.4601, 0.7219], ["O", "8b", 0.1575, 0.2361, 0.7565], ["O", "8b", 0.1604, 0.0167, 0.2742]], "relaxed_in": "r²SCAN", "starting_structure": "a calculated one from the Materials Project"}, "ground_state": {"method": "r²SCAN", "program": "dft", "energy_above_hull_meV_per_atom": 1, "magnetic_order": "none"}, "notes_on_the_results": {"notes": ["Every transition is moved up by 1.02 eV, which makes the least direct gap 5.57 eV, as in HSE06. The band gap in HSE06 is 5.45 eV, and without phonons nothing is absorbed between the two.", "The transition across r²SCAN's least direct gap, at Γ, is weak: its Kane energy 2|p|²/m is 0.99 eV, as a mean over polarisations (0.00 along a, 0.00 along b and 3.0 along c). The first transition at that point whose mean Kane energy is 1 eV or more lies 0.22 eV higher.", "Some polarisation reaches 1 per μm at 5.60 eV, and at 5.79 eV all of them do, a spread of 0.19 eV. By axis, it is first reached at 5.75 eV along a, 5.79 eV along b and 5.60 eV along c.", "Up to 13 eV, the mean ε₂, smoothed, has a peak of 5.6 at 11.0 eV.", "The onsets share the error of HSE06's gap. In our tests on crystals other than halides to which it gave 4 to 6 eV, HSE06 missed 14 measured band gaps by 0.4 eV on average, nearly always too narrow, and 28 edges of absorption by as much, either way."]}, "run_times": {"this_property": ["HSE06 single point with band energies (20 atoms, 36 k-points, bands at 1 k-point): 66 s on 16 vCPUs (Intel Xeon).", "r²SCAN single point with independent-particle optics, 2 runs (20 atoms, 75 k-points): 26 s (1 k-point for the optics, 68 empty bands) and 7.6 min (89 empty bands) on 4 vCPUs.", "Together these used 50 vCPU-minutes."]}}